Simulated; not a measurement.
{"formula": "Sr2AuGa3Sn4", "space_group": "P-4m2", "property": "orbital make-up of the electronic states", "method": {"name": "r²SCAN, with Löwdin's projections of the states", "program": "our DFT code", "known_error": "In our tests on 61 crystals, our DFT code and VASP agreed within 0.05 eV on a centre and 1 point on a share nine times in ten, but another choice of orbitals often changes a share by 10 to 60% of itself, and typically moves a centre by 0.1 eV, or by 0.3 for an early metal's d and 0.7 for a metal's p."}, "notes": ["Our DFT code projects the states on free atoms' orbitals, made orthogonal by Löwdin's method, and our own script averages over energy, so counts and shares are approximate.", "A shell's centre is the mean energy of the middle 80% of its filled states, over all its element's atoms, and its marks are the means around their 10% and 90% points. Its count includes its share of the bonds, so a formally empty shell has one too.", "Energies are from the Fermi level, and states are counted down to −12 eV, or −17 for Ga 4s, Ga 4p, Sn 5s and Sn 5p. A shell may have gaps between its marks, so its centre is a mean and needn't be a level. Weight in a distant band can pull a mark far out, and the centre too.", "Densities of states are of both spins, and are converged to about 5%, except beside narrow peaks and in dips. Those at the Fermi level are averaged over about 0.1 eV, so beside a steep edge they take in its tail.", "The rest of the states lies in shells that aren't named, such as most elements' outer s, or in no orbital, as between the atoms. Most metals' empty p shells aren't projected on, so their neighbours' counts and shares take in part of that weight.", "The empty d shell of Sr is projected on for the shares, and not for the counts.", "The d shell of Sr is wide enough to take in part of the neighbours' states, so its weight at the Fermi level can be too high.", "These states are calculated without spin–orbit coupling, which would split Au 5d and Sn 5p.", "The remaining notes are on the crystal's structure and ground state.", "r²SCAN puts grey tin, the reference for Sn, about 0.1 eV per atom too far below white tin, the metal (against the real difference in Mehl et al., arXiv:2010.07168). So a metal's formation energy can be about 0.1 eV too high for each Sn atom, as our fit to measured intermetallics also finds, with a wide scatter. That changes its energy above the hull only where elemental Sn is a competing phase."], "values": {"filled_shells": {"Au 5d": {"electrons_per_atom": 9.7, "centre_eV": -4.9, "lower_mark_eV": -5.7, "upper_mark_eV": -3.6}, "Ga 4s": {"electrons_per_atom": 1.2, "centre_eV": -6.6, "lower_mark_eV": -10.0, "upper_mark_eV": -2.0}, "Ga 4p": {"electrons_per_atom": 2.3, "centre_eV": -3.71, "lower_mark_eV": -8.7, "upper_mark_eV": -0.8}, "Sn 5s": {"electrons_per_atom": 1.4, "centre_eV": -7.47, "lower_mark_eV": -10.2, "upper_mark_eV": -2.3}, "Sn 5p": {"electrons_per_atom": 2.9, "centre_eV": -3.18, "lower_mark_eV": -7.3, "upper_mark_eV": -0.7}}, "states_at_the_fermi_level_per_eV_per_atom": 0.26, "mean_states_per_eV_per_atom_in_ranges_from_the_fermi_level": {"−1.5 to 0 eV": 0.39, "−0.3 to 0 eV": 0.33, "0 to 0.3 eV": 0.27, "0 to 1.5 eV": 0.4}, "shares_at_the_fermi_level_percent": {"Sn 5p": 45, "Ga 4p": 18, "Sr 4d": 13, "Sn 5s": 7, "Ga 4s": 7, "Au 5d": 2, "the rest": 8}, "states_at_the_fermi_level_per_eV_per_atom_of_its_element": {"Sr 4d": 0.17, "Au 5d": 0.063, "Ga 4s": 0.058, "Ga 4p": 0.15, "Sn 5s": 0.046, "Sn 5p": 0.29}}, "structure": {"cell": {"a": 4.938, "c": 10.651}, "sites": [["Sr", "2g", 0, 0.5, 0.2318], ["Au", "1a", 0, 0, 0], ["Ga", "1b", 0.5, 0.5, 0], ["Ga", "2g", 0, 0.5, 0.6259], ["Sn", "1c", 0.5, 0.5, 0.5], ["Sn", "1d", 0, 0, 0.5], ["Sn", "2g", 0, 0.5, 0.8752]], "relaxed_in": "r²SCAN", "starting_structure": "a calculated one from the Alexandria database"}, "ground_state": {"method": "r²SCAN", "program": "our DFT code", "energy_above_hull_meV_per_atom": 84, "magnetic_order": "none"}, "notes_on_the_results": {"notes": ["Within 1.5 eV of the Fermi level the density of states, per eV and atom and averaged over about 0.1 eV, is highest (0.60) at +1.30 eV. Within 1.5 eV of the Fermi level it is lowest (0.24) at +0.25 eV."]}, "run_times": {"this_property": ["Our DFT code, r²SCAN single point with density of states, 2 runs (10 atoms, 196 k-points, 1,183-point k-mesh for the density of states): 31 to 36 s each on 16 vCPUs (AMD EPYC).", "Of these, the runs added for the analysis of the shells (methods run: r²SCAN) used 9.6 vCPU-minutes.", "Of these, the runs added for the analysis of the Fermi level (methods run: r²SCAN) used 8.3 vCPU-minutes.", "A calculation may also rest on runs that weren't added for it."]}}